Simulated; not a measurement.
{"material": "amorphous SiO₂/largely crystalline HfO₂ with an oxide layer of Ga, at 10.9×10¹⁴ cations/cm²", "family": "thinner and thicker dipole layers between amorphous silica and largely crystalline hafnia", "design": {"dopant": "Ga", "codopant": null, "share": 50, "cations": 12}, "added_cations_1e14_per_cm2": {"Ga": 10.88}, "method": "Learned potentials made this structure. NEP89 quenched the two films, and PET-MAD relaxed them, and then, with every mass set to 25 u, melted the middle of the stack at 5000 K, held it at 3200 K for 4.5 ps, cooled it to 1400 K in 9 ps and then to 100 K, and relaxed it. r²SCAN at 500 eV (PAW, Γ point, dipole correction) then relaxed it for up to 12 steps, towards 0.12 eV/Å. Atoms tagged 0 stayed where the potentials put them, and those tagged 2 moved as one body. The undoped stacks' and crystalline oxides' values were calculated beforehand in the DFT code, with the same PAW files. A threshold shift is the vacuum step of a blank, which is the same stack with a layer of HfO₂, less this stack's. The blank's layer has as many cations as this one. What HSE06 adds to the blank is taken from a blank with eight. No cell was tested for whether bonds still join the silica to the hafnia.", "check_against_measurements": "At this dose the method failed its check. With La, Al and Y, mean shifts from the blank were 0.37 V off, where predicting no shift gives 0.29, though the three came out in the measured order. From the stack with no layer, which wasn't the check's zero, they were 0.20 V off. The measured values were interpolated or scaled from other doses, and the other elements and quantities are unchecked at this one. No measured shift was compared for Ga.", "limits": "There is no silicon channel, gate metal or fixed charge, and the layer was put at the interface by hand. The potentials have no explicit long-range electrostatics. PET-MAD's energies favour large dipoles more than r²SCAN's do, so it probably exaggerates differences between layers. The slab's free faces can set its gap. The melt's height is fixed by an assumed volume for each oxide, which the added thickness mostly repeats.", "note": "This is one small glass. Its step scatters from glass to glass by 0.6 to 1.2 V, depending on the layer, so only the mean of many is a prediction. A state's shares are as the DFT code divides it among the atoms, and another division would give other shares.", "zero_of_the_shifts": "The blank only adds HfO₂ to HfO₂, which should shift nothing, yet its vacuum step lies 0.41 ± 0.05 V from that of the stack with no layer, for an unknown cause. So the zero of these shifts is unsure by about that much, and those from the blank were mostly more negative than the measured ones.", "threshold_shift_of_all_cells_V": {"mean": 0.132, "standard_error": 0.076, "cells": 128, "mean_from_the_stack_with_no_layer": 0.542}, "r2SCAN": {"vacuum_step_hafnia_less_silica_eV": -2.374, "slab_gap_eV": 3.465, "highest_filled_state_shares": {"O": 0.95, "Si": 0.01, "Hf": 0.0, "Ga": 0.04}, "lowest_empty_state_shares": {"O": 0.56, "Si": 0.02, "Hf": 0.06, "Ga": 0.35}, "threshold_shift_V": 1.277, "largest_force_left_eV_per_angstrom": 0.368, "dopants": {"Ga": {"effective_coordination_number": 3.93, "oxygen_bond_angstrom": 1.862, "share_of_its_oxygens_on_Si": 0.35, "share_of_its_oxygens_on_Hf": 0.48}}, "Si_O_Si_bridges": 41, "oxygens_on_one_Si": 14, "O_O_bonds": 0}, "structure_from_the_learned_potentials": {"cell_angstrom": [10.5, 10.5, 30.0], "elements": "O O Si O Si Si Si O O O O Si O O O O O O O Si O Si O Si O Si Si O O Si O Si O O O O O Si O O Si O Si Si O O Si O O O O Si Si O O O Si O Si O O O O O O O O Si O Si Si O O O O O Hf O O Hf Hf Hf O O Hf O O O O O Hf O O Hf Hf Hf Hf O O O O O Hf O Hf O O O Hf O O O O O O O Hf Hf Hf Hf Hf O Hf Hf O O O O O O Hf O O Hf O O O Hf O O Hf O O O O O O O Ga O O O Ga O Ga O Ga O O O O Ga Ga Ga Ga O O O O Ga Ga O Ga Ga", "tags": "101011100100100101101010100100100100001110111010000001001110011101100010112121111111211222211212121111211221211222221111112121111111211112211111111111111111111111111111111111", "positions_angstrom": [[3.617, 1.462, 10.122], [4.858, 1.587, 7.658], [5.001, 6.902, 9.534], [4.294, 5.002, 6.736], [0.459, 9.904, 12.731], [9.638, 1.392, 11.076], [4.545, 9.282, 13.197], [9.667, 4.363, 6.141], [8.791, 8.791, 8.284], [8.332, 1.352, 12.078], [9.619, 6.216, 7.804], [8.195, 3.984, 6.761], [4.321, 6.185, 10.812], [8.882, 0.385, 5.189], [7.023, 5.058, 6.405], [9.727, 2.931, 10.538], [2.601, 3.229, 5.925], [3.222, 2.428, 12.703], [7.133, 2.595, 10.201], [2.325, 1.642, 6.026], [4.66, 9.612, 14.789], [7.65, 1.052, 6.035], [3.789, 10.394, 12.299], [9.894, 7.629, 8.54], [5.586, 1.66, 11.975], [5.708, 5.776, 6.993], [1.197, 8.036, 6.265], [9.999, 6.203, 12.407], [0.794, 8.129, 7.862], [0.125, 5.529, 6.71], [5.803, 8.163, 10.098], [8.999, 10.402, 8.29], [2.305, 1.253, 7.629], [6.082, 9.064, 12.666], [0.942, 1.291, 5.283], [7.701, 0.554, 7.587], [5.988, 5.991, 8.581], [3.509, 1.893, 8.535], [6.96, 10.306, 10.602], [7.913, 7.669, 11.493], [3.748, 6.401, 12.339], [0.524, 9.231, 5.412], [6.761, 8.801, 11.209], [3.993, 1.395, 11.738], [1.696, 1.987, 15.759], [8.339, 3.732, 8.358], [6.463, 9.195, 19.003], [3.242, 3.494, 8.545], [4.696, 9.592, 7.101], [5.389, 7.23, 6.331], [7.774, 2.646, 5.982], [4.857, 0.524, 6.4], [4.173, 8.086, 7.009], [8.306, 5.146, 10.514], [3.883, 7.493, 8.503], [3.593, 0.827, 5.416], [8.365, 3.64, 9.943], [6.587, 4.609, 15.463], [8.414, 6.124, 11.805], [1.544, 5.079, 7.37], [6.196, 0.616, 5.502], [1.196, 8.892, 11.732], [0.363, 0.852, 11.953], [10.166, 7.24, 10.042], [0.556, 6.672, 5.644], [9.387, 0.459, 9.761], [3.74, 7.934, 12.845], [10.387, 0.167, 5.769], [2.803, 8.039, 6.148], [2.924, 4.26, 7.14], [6.955, 1.334, 11.217], [10.269, 0.291, 7.38], [4.941, 2.728, 21.34], [8.395, 0.928, 22.021], [6.011, 4.499, 22.987], [6.293, 1.443, 15.587], [1.736, 6.246, 23.964], [4.917, 6.238, 21.587], [9.864, 2.918, 19.826], [1.688, 6.293, 20.132], [6.205, 6.238, 18.664], [2.998, 3.947, 17.766], [2.827, 1.037, 20.428], [8.472, 8.203, 21.949], [9.422, 0.997, 23.742], [7.405, 2.459, 20.288], [2.571, 4.347, 20.026], [6.01, 0.999, 22.994], [8.208, 2.747, 24.088], [3.066, 7.997, 23.925], [6.899, 6.252, 22.369], [1.58, 2.406, 18.392], [2.224, 8.189, 16.509], [1.737, 9.743, 23.967], [4.02, 8.019, 22.056], [6.9, 2.748, 22.369], [1.406, 2.543, 20.358], [8.206, 6.241, 24.084], [7.72, 6.458, 20.411], [9.488, 9.364, 13.204], [0.37, 0.866, 20.841], [10.23, 5.676, 20.001], [9.423, 4.497, 23.729], [2.488, 9.68, 22.111], [5.616, 2.972, 19.19], [3.062, 0.995, 23.915], [10.485, 2.739, 23.025], [5.043, 7.108, 17.281], [6.9, 9.749, 22.372], [8.389, 4.422, 21.981], [2.496, 6.145, 22.051], [8.205, 9.743, 24.095], [10.484, 6.245, 23.028], [10.484, 9.743, 23.037], [6.009, 7.999, 22.996], [0.697, 4.492, 24.801], [3.994, 4.502, 22.115], [3.956, 0.967, 22.09], [9.326, 9.319, 17.36], [8.505, 4.446, 19.903], [0.776, 6.516, 16.568], [6.787, 2.902, 17.572], [9.422, 7.997, 23.737], [9.338, 7.646, 19.984], [3.064, 4.499, 23.913], [2.447, 9.994, 18.402], [1.285, 4.534, 16.851], [0.643, 7.95, 20.836], [7.117, 10.121, 20.199], [6.367, 4.639, 20.068], [3.542, 8.123, 18.01], [4.923, 9.768, 21.618], [0.696, 0.997, 24.811], [8.961, 1.005, 20.022], [10.243, 7.539, 18.097], [4.101, 2.28, 18.125], [7.982, 5.321, 18.019], [1.735, 2.744, 23.962], [0.695, 7.992, 24.809], [2.998, 8.014, 20.091], [1.529, 9.769, 20.239], [4.829, 4.708, 18.257], [5.527, 8.017, 19.63], [2.509, 2.859, 22.144], [9.969, 8.209, 15.68], [9.782, 5.354, 15.612], [1.078, 3.774, 14.036], [5.596, 9.846, 17.764], [8.489, 8.543, 14.472], [0.416, 10.38, 16.731], [7.54, 5.408, 12.916], [7.739, 8.301, 18.43], [0.836, 5.509, 13.543], [1.438, 10.145, 14.004], [0.314, 3.416, 15.717], [2.39, 6.325, 18.209], [2.697, 2.801, 14.368], [9.063, 2.912, 16.062], [8.515, 0.691, 18.021], [7.882, 9.859, 15.825], [1.426, 6.713, 14.711], [7.871, 1.622, 16.605], [1.136, 9.143, 15.405], [5.574, 3.137, 16.034], [0.801, 7.217, 11.39], [9.895, 9.655, 19.437], [2.115, 6.011, 12.125], [4.623, 5.589, 13.418], [3.826, 3.57, 15.723], [6.305, 5.951, 14.115], [8.244, 4.684, 16.269], [7.124, 7.429, 14.848], [1.83, 0.926, 17.321], [6.002, 10.067, 15.902]]}, "structure_after_r2SCAN": {"cell_angstrom": [10.5, 10.5, 30.0], "elements": "O O Si O Si Si Si O O O O Si O O O O O O O Si O Si O Si O Si Si O O Si O Si O O O O O Si O O Si O Si Si O O Si O O O O Si Si O O O Si O Si O O O O O O O O Si O Si Si O O O O O Hf O O Hf Hf Hf O O Hf O O O O O Hf O O Hf Hf Hf Hf O O O O O Hf O Hf O O O Hf O O O O O O O Hf Hf Hf Hf Hf O Hf Hf O O O O O O Hf O O Hf O O O Hf O O Hf O O O O O O O Ga O O O Ga O Ga O Ga O O O O Ga Ga Ga Ga O O O O Ga Ga O Ga Ga", "tags": "101011100100100101101010100100100100001110111010000001001110011101100010112121111111211222211212121111211221211222221111112121111111211112211111111111111111111111111111111111", "positions_angstrom": [[3.567, 1.432, 10.1], [4.858, 1.587, 7.658], [4.963, 6.855, 9.527], [4.294, 5.002, 6.736], [0.196, 9.956, 12.863], [9.511, 1.395, 11.075], [4.407, 9.163, 13.109], [9.667, 4.363, 6.141], [8.791, 8.791, 8.284], [8.211, 1.385, 12.084], [9.619, 6.216, 7.804], [8.195, 3.984, 6.761], [4.207, 6.058, 10.713], [8.882, 0.385, 5.189], [7.023, 5.058, 6.405], [9.634, 2.935, 10.562], [2.601, 3.229, 5.925], [2.95, 2.194, 12.694], [7.031, 2.617, 10.22], [2.325, 1.642, 6.026], [4.365, 9.539, 14.681], [7.65, 1.052, 6.035], [3.698, 10.244, 12.144], [9.894, 7.629, 8.54], [5.44, 1.642, 11.995], [5.708, 5.776, 6.993], [1.197, 8.036, 6.265], [9.857, 6.12, 12.423], [0.794, 8.129, 7.862], [0.125, 5.529, 6.71], [5.728, 8.091, 10.189], [8.999, 10.402, 8.29], [2.305, 1.253, 7.629], [6.001, 9.008, 12.718], [0.942, 1.291, 5.283], [7.701, 0.554, 7.587], [5.988, 5.991, 8.581], [3.509, 1.893, 8.535], [6.846, 10.295, 10.662], [7.851, 7.645, 11.552], [3.609, 6.255, 12.225], [0.524, 9.231, 5.412], [6.693, 8.78, 11.255], [3.863, 1.292, 11.709], [1.354, 2.039, 15.968], [8.339, 3.732, 8.358], [5.87, 9.108, 18.921], [3.242, 3.494, 8.545], [4.696, 9.592, 7.101], [5.389, 7.23, 6.331], [7.774, 2.646, 5.982], [4.857, 0.524, 6.4], [4.173, 8.086, 7.009], [8.255, 5.172, 10.448], [3.883, 7.493, 8.503], [3.593, 0.827, 5.416], [8.285, 3.642, 9.936], [6.229, 4.492, 15.339], [8.291, 6.066, 11.796], [1.544, 5.079, 7.37], [6.196, 0.616, 5.502], [1.069, 8.767, 12.219], [0.232, 0.788, 11.907], [10.168, 7.36, 10.067], [0.556, 6.672, 5.644], [9.289, 0.457, 9.771], [3.68, 7.786, 12.719], [10.387, 0.167, 5.769], [2.803, 8.039, 6.148], [2.924, 4.26, 7.14], [6.827, 1.347, 11.235], [10.269, 0.291, 7.38], [4.202, 2.622, 21.289], [7.648, 0.83, 22.016], [5.252, 4.402, 22.977], [6.038, 1.344, 15.45], [0.977, 6.148, 23.954], [4.196, 6.138, 21.52], [9.149, 2.813, 19.832], [0.977, 6.207, 20.116], [5.473, 6.053, 18.64], [2.477, 3.556, 17.298], [2.106, 0.974, 20.409], [7.718, 8.082, 21.936], [8.662, 0.899, 23.732], [6.668, 2.317, 20.259], [1.853, 4.343, 20.294], [5.25, 0.901, 22.984], [7.448, 2.649, 24.078], [2.306, 7.9, 23.915], [6.14, 6.154, 22.359], [0.958, 2.427, 18.421], [1.816, 8.239, 16.411], [0.977, 9.645, 23.957], [3.268, 7.907, 22.071], [6.14, 2.65, 22.359], [0.71, 2.502, 20.359], [7.446, 6.144, 24.074], [6.952, 6.344, 20.385], [9.193, 9.472, 13.262], [-0.32, 0.796, 20.859], [9.49, 5.572, 19.982], [8.664, 4.4, 23.719], [1.751, 9.603, 22.12], [4.875, 2.751, 19.139], [2.302, 0.898, 23.905], [9.725, 2.642, 23.015], [4.354, 6.87, 17.25], [6.14, 9.652, 22.362], [7.635, 4.316, 21.958], [1.771, 6.136, 22.096], [7.445, 9.646, 24.085], [9.724, 6.147, 23.018], [9.724, 9.645, 23.027], [5.249, 7.901, 22.986], [-0.063, 4.395, 24.792], [3.182, 4.425, 22.064], [3.205, 0.87, 22.087], [8.835, 9.241, 17.358], [7.782, 4.322, 19.886], [0.375, 6.546, 16.488], [6.096, 2.766, 17.534], [8.662, 7.9, 23.727], [8.619, 7.516, 19.945], [2.304, 4.401, 23.904], [1.879, 9.822, 18.523], [0.775, 4.527, 16.896], [-0.081, 7.836, 20.84], [6.427, 10.008, 20.182], [5.644, 4.454, 19.967], [2.96, 8.021, 18.07], [4.182, 9.665, 21.595], [-0.064, 0.9, 24.801], [8.283, 0.892, 20.041], [9.614, 7.45, 18.06], [3.39, 1.876, 18.013], [7.284, 5.256, 17.991], [0.976, 2.647, 23.952], [-0.064, 7.894, 24.799], [2.332, 7.897, 20.168], [0.808, 9.656, 20.274], [4.046, 4.426, 18.192], [4.845, 7.958, 19.467], [1.792, 2.701, 22.178], [9.697, 8.226, 15.624], [9.343, 5.347, 15.582], [0.642, 3.529, 13.996], [5.119, 9.805, 17.647], [8.176, 8.471, 14.411], [-0.058, 10.437, 16.91], [7.354, 5.271, 12.793], [7.175, 8.246, 18.416], [0.728, 5.284, 13.432], [1.045, 10.478, 14.175], [-0.21, 3.511, 15.693], [1.679, 6.437, 18.234], [2.159, 2.378, 14.284], [8.601, 2.97, 16.222], [7.931, 0.59, 18.02], [7.48, 9.635, 15.799], [1.251, 6.305, 14.771], [7.415, 1.673, 16.695], [0.721, 9.384, 15.546], [5.234, 3.007, 15.778], [0.656, 7.216, 11.502], [9.24, 9.549, 19.474], [1.968, 5.902, 12.063], [4.424, 5.39, 13.296], [3.468, 3.281, 15.469], [6.084, 5.795, 13.962], [7.788, 4.779, 16.274], [6.947, 7.195, 14.764], [1.482, 0.878, 17.575], [5.653, 10.003, 15.842]]}, "run_times": ["melt and quench of 2 cells with the learned potential PET-MAD, 64 runs (174 atoms): 2,351 to 6,699 s each on 4 vCPUs (AMD EPYC, Intel Xeon).", "r²SCAN relaxation, 128 runs (174 atoms): 99 to 1,350 s each on 16 vCPUs (AMD EPYC, Intel Xeon).", "HSE06 single point, 4 runs (174 atoms): 418 to 975 s each on 16 vCPUs (AMD EPYC, Intel Xeon)."]}